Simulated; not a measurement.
{"property": "core-level binding energies and their shifts (XPS)", "surface": "bare β-Si₃N₄(0001)", "species": "H2O2 (hydrogen peroxide), adsorbed whole. 1 of its O is bonded to 1 Si of the surface. It donates 1 hydrogen bond.", "structure_from": "r²SCAN+rVV10 in our DFT code relaxed it, after a search with a learned potential. It's the lowest structure found in which the adsorbate stays whole, but the search also met a lower product of a reaction. In that functional it lies at -2.05 eV from the clean slab and the free adsorbate.", "series": ["Core levels after adsorption of oxidants on bare β-Si₃N₄(0001), changing the oxidant", "Core levels after adsorption of H2O2 on β-Si₃N₄(0001), changing how the surface is ended"], "slab": "The slab was cut from the bulk crystal, with five atomic planes. Its lowest layers are held at the bulk's places, and their cut bonds are capped with H. Its top was annealed with the learned potential PET-MAD-S 1.6, and r²SCAN+rVV10 then chose among several forms. Here its cell has 45 Si, 60 N, 20 H and 2 O in all, on 1.50 nm², which makes 0.67 of the added species per nm². This is the cleaved face, whose threefold Si and twofold N atoms have states in the gap. The crystal's own narrow channels run straight through the slab, to its held back. The clean face is metastable, as a rearranged form of a slab of 123 atoms lies about 1.5 eV lower in r²SCAN+rVV10.", "definition": "A binding energy is the energy that takes one electron out of that atom's core shell, with the other electrons relaxed and the nuclei held, as in the main line of an X-ray photoelectron spectrum (XPS). It counts from the clean face's vacuum level, with the substrate's own lines held where they are on the clean face, as spectra are aligned in practice. A measured spectrum counts from the sample's Fermi level, and so lies several eV lower, so it's the distances between the lines here, the substrate's included, that compare with one. A shift is this line less the other, so that a positive one is a higher binding energy. Its initial-state part is the change in the depth of the shell's Kohn–Sham level without a hole, and its final-state part is the rest, which is negative where the hole is better screened. Satellites, multiplets and vibrations are left out.", "method": "Plane-wave PAW DFT in VASP 6.6.1, in r²SCAN, HSE06 and PBEsol, all on that one structure, with a cutoff of 450 eV, real-space projectors, Gaussian smearing of 0.05 eV, the Γ point, and the Coulomb kernel cut off across the vacuum. The PAW files are Si_GW, N_GW, H and O. Each energy is the difference of two self-consistent total energies, with and without the hole (ΔSCF). The hole is spherical and has no spin, and the rest of the core is frozen. The runs have no spin. The electron leaves the slab. Our own classical correction turns the thin slab, with a hole in every cell, into a thick solid with one hole. It treats the hole as a charge in a layered dielectric (after Komsa and Pasquarello, Phys. Rev. Lett. 110, 095505, 2013), whose permittivity is the slab's own answer to a field in r²SCAN. With a hole the bands' fillings are held, with few or no empty bands, so VASP's warnings of too few bands and of their order are expected. The energy is minimised until a step gains under 3 meV, or for at most 16 steps (twice, if those still gain over 30), in PBEsol from the ground state's orbitals, and then in each other functional from the last one's. That aims at the state which grows out of the ground state, though where the hole pulls an empty level down, electrons can drift into it. Charges are Bader's, from critic2, and count the hole's own. They're only a rough guide to a shift, since a hole makes its atom's basin swell, and the border between two atoms of one element moves easily. So a species' gain of Bader electrons overstates what the hole draws from the slab, most of all where its atom is bonded to the surface. A bond here is a distance within about 0.4 Å of the sum of two covalent radii.", "scale": "The calculation gives only differences, so each functional is made to match one measured line of each element, which no shift depends on: O 1s at 539.9 eV in H2O gas (as given by Ozaki et al., 2016); Si 2p3/2 at 107.1 eV in SiH4 gas (our estimate from the 107.3 eV that Ozaki et al., 2016 give for Si 2p, which we take for the doublet's centre); N 1s at 405.52 eV in NH3 gas (as given by Jana and Herbert, 2023).", "known_errors": "Our lab check was on OH, water and small molecules on oxides, half of them on TiO₂. r²SCAN missed 14 measured shifts between two lines of one element in one sample by 0.30 eV on average, or 11% of their mean size (HSE06 by 0.31 eV and PBEsol by 0.29 eV), and by 1.1 at most, and had the right sign in 14 of the 14 of 0.2 eV or more. It missed 4 distances between lines of unlike elements by 0.34 eV on average, or 0.16% (HSE06 by 0.26 eV and PBEsol by 0.53 eV), and by 0.5 at most. That met our own marks. It had no case like this one, with such a species on this sort of substrate, so these values' errors may be larger. On the molecules by which we chose the PAW files, r²SCAN's shifts differed on average from those of all-electron PySCF, whose whole core relaxes, by 0.03 eV for O (2%; 8 molecules; 0.05 eV in the final-state part alone), 0.18 eV for Si (7%; 6 molecules; 0.11 eV in the final-state part alone) and 0.04 eV for N (1%; 8 molecules; 0.02 eV in the final-state part alone). In tests on a few insulators and semiconductors, a line moved by 0.03 eV on average and 0.16 at most with the holes twice as far apart, at the same coverage (21 holes, in PBEsol); by 0.03 eV on average and 0.10 at most with a thicker slab (9 holes, in PBEsol); by 0.01 eV on average and 0.08 at most with a finer k-mesh (15 holes, in PBEsol); by 0.03 eV on average and 0.13 at most with a cutoff of 600 eV and exact projectors (9 holes, in r²SCAN). Between our thin slabs of one compound, the distance of the substrate's own lines from each other varies by up to about 0.4 eV (0.7 in SrTiO₃). No shift of a surface species from a free molecule was checked against measurements, and such a one also has the error of the face's vacuum level. The lines are for this coverage, and include the field of the species in the other cells. In three PBEsol tests outside metals, a quarter of the coverage moved a line by 0.14 to 0.37 eV, or 14 to 27% of the species' change to the vacuum level. A line also depends on its structure: bonds 0.02 Å shorter moved one molecule's Hf 4f by 0.22 eV.", "substrate": {"about": "Its own lines are of a hole on one atom near the clean slab's middle, which is only 3 Å under its outermost atoms, moved by their initial-state shifts to the mean of that element's atoms there.", "binding_energy_eV": {"Si 2p3/2": {"r²SCAN": 106.81, "HSE06": 106.81, "PBEsol": 106.73}, "N 1s": {"r²SCAN": 402.64, "HSE06": 402.66, "PBEsol": 402.81}}, "standard_deviation_of_those_atoms'_levels_in_r²SCAN_eV": {"Si": 0.15, "N": 0.25}, "electronic_permittivity_in_the_slab's_middle_in_r²SCAN": 4.3, "change_of_the_vacuum_level_from_the_clean_face's_in_r²SCAN_eV": -0.17}, "lines": [{"line": "O 1s", "atom": "O1", "which_is": "O in H2O2, bonded to H and O, and to Si of the surface", "atoms_like_it_with_itself": 1, "bond_lengths_ang": {"H": [0.98], "O": [1.45], "surface Si": [1.81]}, "height_over_the_clean_face's_outermost_heavy_atom_ang": 1.2, "doubt": "Its energy was slow to settle, probably as electrons drifted into a level that the hole pulls down. So every functional's value may include some or all of that transfer, and a measured line may be split, or lie higher. ", "binding_energy_eV": {"r²SCAN": 541.05, "HSE06": 541.31, "PBEsol": 541.15}, "shifts": [{"from": "free H2O2's O bonded to H and O", "eV": {"r²SCAN": 0.17, "HSE06": 0.42, "PBEsol": 0.18}, "initial-state_part_in_r²SCAN_eV": 2.97, "final-state_part_in_r²SCAN_eV": -2.8}], "in_r²SCAN": {"bader_charge_without_and_with_the_hole_e": [-0.9, -0.63], "species'_gain_of_bader_electrons_with_the_hole": 0.46, "correction_for_the_hole's_images_already_included_eV": 1.91}}, {"line": "O 1s", "atom": "O2", "which_is": "O in H2O2, bonded to H and O", "atoms_like_it_with_itself": 1, "bond_lengths_ang": {"H": [1.03], "O": [1.45]}, "hydrogen_bonds": ["donated to N, 1.58 Å from the H"], "height_over_the_clean_face's_outermost_heavy_atom_ang": 1.7, "doubt": "Its energy was slow to settle, probably as electrons drifted into a level that the hole pulls down. So every functional's value may include some or all of that transfer, and a measured line may be split, or lie higher. ", "binding_energy_eV": {"r²SCAN": 538.17, "HSE06": 538.75, "PBEsol": 538.03}, "shifts": [{"from": "free H2O2's O bonded to H and O", "eV": {"r²SCAN": -2.7, "HSE06": -2.15, "PBEsol": -2.94}, "initial-state_part_in_r²SCAN_eV": 0.89, "final-state_part_in_r²SCAN_eV": -3.59}], "in_r²SCAN": {"bader_charge_without_and_with_the_hole_e": [-0.54, -0.39], "species'_gain_of_bader_electrons_with_the_hole": 0.68, "correction_for_the_hole's_images_already_included_eV": 1.87}}, {"line": "Si 2p3/2", "atom": "Si3", "which_is": "surface Si bonded to 3 N, and to O of the species", "atoms_like_it_with_itself": 1, "bond_lengths_ang": {"N": [1.62, 1.73, 1.77], "species O": [1.81]}, "height_over_the_clean_face's_outermost_heavy_atom_ang": -0.3, "binding_energy_eV": {"r²SCAN": 107.32, "HSE06": 107.36, "PBEsol": 107.22}, "shifts": [{"from": "the substrate's own line", "eV": {"r²SCAN": 0.51, "HSE06": 0.55, "PBEsol": 0.49}, "initial-state_part_in_r²SCAN_eV": 0.38, "final-state_part_in_r²SCAN_eV": 0.13}], "in_r²SCAN": {"bader_charge_without_and_with_the_hole_e": [3.06, 3.0], "correction_for_the_hole's_images_already_included_eV": 1.84}}], "agreement_of_the_functionals": {"shifts_whose_sign_they_agree_on": 3, "shifts_whose_sign_they_disagree_on": 0, "their_mean_span": "0.37 eV, or 33% of the shifts' mean size"}, "clean_face's_top_atoms'_binding_energies_in_r²SCAN_eV": ["Si bonded to 3 N, 0.5 Å deep: 107.24", "Si bonded to 4 N, 1.6 Å deep: 106.64"], "structure": {"about": "In Å, with z along the outward normal. The atoms with lines are numbered, and the rest of the species and the slab's nearest atoms follow.", "cell_ang": [[13.158, 0.0, 0.0], [-6.579, 11.395, 0.0], [0.0, 0.0, 19.0]], "atoms": ["O1 0.00 0.00 0.00", "O2 -1.24 -0.63 0.44", "Si3 0.90 -0.24 -1.55", "H -0.08 0.96 0.14", "H -1.87 -0.21 -0.26", "N -2.36 0.66 -1.49", "N 1.78 1.11 -1.48", "N -0.15 -0.39 -2.92", "N 1.81 -1.73 -1.26", "Si -1.87 -0.17 -2.90", "Si 0.78 -0.33 -4.40", "Si 2.29 1.86 -2.87", "Si 0.95 -3.16 -1.71", "Si -3.14 2.05 -1.73", "Si 3.46 -1.76 -1.72", "N -2.58 -1.74 -2.90", "N 1.78 1.09 -4.39", "N -0.63 -3.19 -1.47", "N 1.80 -1.74 -4.39", "N 3.93 -0.70 -2.97"]}, "run_times": ["the ground state of a slab in VASP, in PBEsol and then r²SCAN and then HSE06, with its answer to a field (127 atoms): 972 s on 16 vCPUs (AMD EPYC).", "a core hole of a slab in VASP, in PBEsol and then r²SCAN and then HSE06, 3 runs (127 atoms): 695 to 878 s each on 16 vCPUs (Intel Xeon)."]}